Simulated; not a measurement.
{"title": "Oxidant's insertion, on hydroxylated α-Al₂O₃(0001), with 15.3 bridging OH per nm²: first AlMe₂(OiPr) monomer binds at O–H and loses Me as CH₄; and in this step H₂O₂ puts one oxygen into the grafted atom's bond to Me", "sort": "oxidant's insertion", "process": "Steps of this sort occur in a co-reactant's half-cycle of atomic layer deposition. These molecules and this surface are one of many combinations that were calculated for comparison, and need not be a working process.", "equation": "O–AlMe(OiPr)* + H₂O₂ → O–Al(OMe)(OiPr)* + H₂O", "notation": "A star marks what is bound to the surface. The atoms before a grafted atom count the surface's hydrogens that its ligands have taken, and it may be bonded to more. Me is methyl and OiPr is isopropoxo.", "surface": "hydroxylated α-Al₂O₃(0001), with 15.3 bridging OH per nm², carrying the product of O–H* + AlMe₂(OiPr) → O–AlMe(OiPr)* + CH₄. Its Al atom is bonded to one O and one OH of the face's own", "molecules": ["AlMe₂(OiPr), isopropoxodimethylaluminium (DMAI)", "H₂O₂, hydrogen peroxide"], "series": [{"series": "on several surfaces: first AlMe₂(OiPr) monomer binds at X–H and loses Me as CH₄; and in this step H₂O₂ puts one oxygen into the grafted atom's bond to Me", "what_changes": "the surface", "here": "hydroxylated α-Al₂O₃(0001), with 15.3 bridging OH per nm²"}, {"series": "on hydroxylated α-Al₂O₃(0001), with 15.3 bridging OH per nm²: first a precursor of Al binds at O–H and loses Me as CH₄; and in this step H₂O₂ puts one oxygen into the grafted atom's bond to Me", "what_changes": "the rest of the precursor", "here": "AlMe₂(OiPr) monomer"}, {"series": "on hydroxylated α-Al₂O₃(0001), with 15.3 bridging OH per nm²: first AlMe₂(OiPr) monomer binds at O–H and loses Me as CH₄; and in this step a molecule puts one oxygen into the grafted atom's bond to Me", "what_changes": "the molecule", "here": "H₂O₂"}], "method": {"slab": "The slab was cut from the bulk crystal, with 4 Al–O₃–Al layers, of which the lowest is held. Each outer Al was replaced by three H. Its back is bare and relaxed. The cell has r²SCAN+rVV10's own lattice constants. For this record DFT relaxed all but the 35 held atoms of the slab's 169 (Al₅₀C₄H₃₀O₈₅), in a periodic cell of 12.58 by 12.58 Å at 120° (1.37 nm²) that is 25 Å high.", "dft": "Plane-wave PAW DFT in our DFT code, with a cutoff of 540 eV (around which the plane waves fade out), the Γ point alone, Gaussian smearing of 0.01 eV and a dipole correction. Each gas is one molecule in a box, at the same cutoff. Structures were converged on r²SCAN+rVV10's own forces, to 0.03 eV/Å unless a doubt says otherwise, by our optimiser, in which a learned potential only chooses the next point. Each energy is then a single point with a search for lower electronic states, magnetic ones included. The values in HSE06-D3(BJ), rev-vdW-DF2, RPBE and ωB97M-V are such single points on r²SCAN+rVV10's structures, and not those methods' own minima or saddles. RPBE has no dispersion term, so can put a state that dispersion binds, as it does a large adsorbed molecule, far too high.", "search": "Paths were searched with the potential PET-MAD (PET-MAD-S 1.6, learned from r²SCAN without spin), with D3(BJ) added. From 1 choice of reacting atoms it relaxed 338 poses with the bonds half made, tried to climb from 34 of them to saddles, and drove the bonds from 20 other starts, and found 5 paths, repeats included. A second learned potential made 180 further searches for saddles and relaxed 200 poses of the adsorbed gas. 6 of the lowest paths were then tried in DFT. The record gives one that runs downhill from the gas if there is one, and otherwise the lowest, preferring those without side reactions. Each saddle has a negative curvature in DFT, and was followed down on both sides. A lower path, or another reaction altogether, may exist. Any barrier between the gas and the path's start wasn't searched for in DFT.", "zero_point_terms": "They are harmonic, from the vibrations of 15 atoms at and around the reacting bonds, with all the others held. Each is for r²SCAN+rVV10's own states, and needn't suit a method whose value is between others.", "warnings": "The optimiser's points go through the program's interface for dynamics, which can warn of a trajectory's energy whenever the search jumps to an unrelated structure. A real change of electronic state at a given structure shows against its single point, and is then listed as a doubt."}, "known_errors": ["This sort of step hasn't been checked against measurements. Where 17 of our saddles' energies from the gas were set against experiments, mostly for small molecules on silicon and metals, r²SCAN+rVV10 was off by 0.38 eV on average (70% of their mean size), and too low in 16. On the same structures the error was 0.30 eV (55%) in rev-vdW-DF2, 0.28 eV (51%) in RPBE.", "In 97 random steps of this kind, searched with one potential, a second search with twice the tries found a path more than 0.1 eV lower, or one with no barrier, in 16, where barriers averaged 0.9 eV. Three slower ones hadn't ended, and neither search can find a mechanism that wasn't among its routes.", "On our structures, mostly of non-metals, VASP's single points repeated 133 of r²SCAN+rVV10's barriers to 0.008 eV on average (1% of their mean size), and 159 reaction energies to 0.012 eV (1%). A finer k-mesh moved such values by under 0.01 eV on average (under 1%), and by 0.17 eV at most.", "Energies are electronic ones, extrapolated to no smearing, with no zero-point, thermal or entropy terms and no spin–orbit coupling. They hold for this slab and coverage, and the slab's size wasn't varied for this case."], "reacting_bonds": {"site_and_mechanism": "with the oxygen entering the bond", "bonds_to_form": ["Al154–O170", "C155–O170", "H172–O171"], "bonds_to_break": ["Al154–C155", "O170–O171", "O170–H172"]}, "outcome": "One saddle was found on the path. The path's largest rise is from the path's end to the products apart.", "values": [{"quantity": "barrier", "definition": "The energy of the saddle less that of the adsorbed complex. The path itself starts 0.25 eV above the latter, and no barrier between those two was calculated.", "eV": {"r²SCAN+rVV10": 0.53, "HSE06-D3(BJ)": 1.02, "rev-vdW-DF2": 0.46, "RPBE": 0.58, "ωB97M-V": 1.24}, "agreement": "The slab's 4 methods with dispersion span 0.78 eV, or 147% of r²SCAN+rVV10's value.", "zero_point_term_to_add_eV": {"r²SCAN+rVV10": -0.06}}, {"quantity": "saddle's energy from the gas", "definition": "The energy of the saddle less that of the reactants apart. It's negative where the saddle lies below the gas's level.", "eV": {"r²SCAN+rVV10": -0.49, "HSE06-D3(BJ)": 0.08, "rev-vdW-DF2": -0.51, "RPBE": 0.23, "ωB97M-V": 0.29}, "agreement": "The slab's 4 methods with dispersion disagree on the sign, and span 0.80 eV, or 163% of r²SCAN+rVV10's value. RPBE, without dispersion, has the opposite sign to r²SCAN+rVV10.", "zero_point_term_to_add_eV": {"r²SCAN+rVV10": 0.02}}, {"quantity": "reverse barrier", "definition": "The energy of the saddle less that of the path's end.", "eV": {"r²SCAN+rVV10": 4.23, "HSE06-D3(BJ)": 4.71, "rev-vdW-DF2": 3.98, "RPBE": 4.0, "ωB97M-V": 4.98}, "agreement": "The slab's 4 methods with dispersion span 1.00 eV, or 24% of r²SCAN+rVV10's value.", "zero_point_term_to_add_eV": {"r²SCAN+rVV10": -0.13}}, {"quantity": "largest rise", "definition": "Each method's own largest rise from one state to a later one, between the reactants and the products, among the states that it calculated. In r²SCAN+rVV10 it's from the path's end to the products apart.", "eV": {"r²SCAN+rVV10": 0.74, "HSE06-D3(BJ)": 1.02, "rev-vdW-DF2": 0.68, "RPBE": 0.58, "ωB97M-V": 1.24}, "agreement": "The slab's 4 methods with dispersion span 0.56 eV, or 76% of r²SCAN+rVV10's value.", "zero_point_term_to_add_eV": {"r²SCAN+rVV10": -0.12}}, {"quantity": "adsorption energy", "definition": "The energy of the adsorbed complex less that of the reactants apart. It's negative where the gas binds, before it reacts. Only places near the reacting sites were searched.", "eV": {"r²SCAN+rVV10": -1.02, "HSE06-D3(BJ)": -0.94, "rev-vdW-DF2": -0.97, "RPBE": -0.36, "ωB97M-V": -0.94}, "agreement": "The slab's 4 methods with dispersion agree on the sign, and span 0.08 eV, or 8% of r²SCAN+rVV10's value. RPBE, without dispersion, has the same sign as r²SCAN+rVV10.", "zero_point_term_to_add_eV": {"r²SCAN+rVV10": 0.08}}, {"quantity": "reaction energy", "definition": "The energy of the products apart less that of the reactants apart. It's negative where the step releases energy. The surface after was relaxed from this path's end, and may not be in its lowest form.", "eV": {"r²SCAN+rVV10": -3.98, "HSE06-D3(BJ)": -3.95, "rev-vdW-DF2": -3.8, "RPBE": -3.53, "ωB97M-V": -4.0}, "agreement": "The slab's 4 methods with dispersion agree on the sign, and span 0.20 eV, or 5% of r²SCAN+rVV10's value. RPBE, without dispersion, has the same sign as r²SCAN+rVV10.", "zero_point_term_to_add_eV": {"r²SCAN+rVV10": 0.04}}, {"quantity": "reaction energy before anything leaves", "definition": "The energy of the path's end less that of the reactants apart.", "eV": {"r²SCAN+rVV10": -4.72, "HSE06-D3(BJ)": -4.63, "rev-vdW-DF2": -4.49, "RPBE": -3.77, "ωB97M-V": -4.69}, "agreement": "The slab's 4 methods with dispersion agree on the sign, and span 0.23 eV, or 5% of r²SCAN+rVV10's value. RPBE, without dispersion, has the same sign as r²SCAN+rVV10.", "zero_point_term_to_add_eV": {"r²SCAN+rVV10": 0.16}}, {"quantity": "desorption energy of what leaves", "definition": "The energy of the products apart less that of the path's end. It includes the surface's relaxation afterwards, and no barrier to it was searched for.", "eV": {"r²SCAN+rVV10": 0.74, "HSE06-D3(BJ)": 0.68, "rev-vdW-DF2": 0.68, "RPBE": 0.24, "ωB97M-V": 0.69}, "agreement": "The slab's 4 methods with dispersion agree on the sign, and span 0.06 eV, or 8% of r²SCAN+rVV10's value. RPBE, without dispersion, has the same sign as r²SCAN+rVV10.", "zero_point_term_to_add_eV": {"r²SCAN+rVV10": -0.12}}], "rate_constants": {"about": "log₁₀ of rates in s⁻¹ over one saddle at one site, by harmonic transition-state theory. Each takes its method's energies, and r²SCAN+rVV10's quantum vibrations of the atoms that the zero-point terms cover, with those under 50 cm⁻¹ raised to that. The spread is that of the methods with dispersion. It isn't the whole error, since tunnelling, other paths, anharmonic motion and the other atoms' entropy are left out. None is given where a barrier is too low for the theory, or from a molecule that the method binds by under 3kT. They haven't been checked against measurements, and aren't rates of growth or etching.", "tables": [{"of": "From the gas over the saddle. It's for a free site and an ideal gas at 1 Torr, and holds while adsorbed molecules mostly desorb again. None is given where they would mostly fill the site.", "rates": [{"celsius": 200, "log10_per_second": {"r²SCAN+rVV10": null, "HSE06-D3(BJ)": -0.2, "rev-vdW-DF2": null, "RPBE": -1.8, "ωB97M-V": -2.5}}, {"celsius": 300, "log10_per_second": {"r²SCAN+rVV10": null, "HSE06-D3(BJ)": 0.0, "rev-vdW-DF2": null, "RPBE": -1.3, "ωB97M-V": -1.8}}, {"celsius": 400, "log10_per_second": {"r²SCAN+rVV10": 4.5, "HSE06-D3(BJ)": 0.2, "rev-vdW-DF2": 4.6, "RPBE": -0.9, "ωB97M-V": -1.4}, "spread_in_decades": 6.0}]}, {"of": "From the adsorbed complex over the saddle. The molecule can desorb instead, so this doesn't rank gases by how readily they react. Another stretch of the step rises by more than this barrier, so the whole step can be slower.", "rates": [{"celsius": 100, "log10_per_second": {"r²SCAN+rVV10": 6.0, "HSE06-D3(BJ)": -0.7, "rev-vdW-DF2": 6.8, "RPBE": 5.2, "ωB97M-V": -3.6}, "spread_in_decades": 10.4}, {"celsius": 200, "log10_per_second": {"r²SCAN+rVV10": 7.4, "HSE06-D3(BJ)": 2.1, "rev-vdW-DF2": 8.0, "RPBE": 6.7, "ωB97M-V": -0.2}, "spread_in_decades": 8.2}, {"celsius": 300, "log10_per_second": {"r²SCAN+rVV10": 8.3, "HSE06-D3(BJ)": 3.9, "rev-vdW-DF2": 8.8, "RPBE": 7.8, "ωB97M-V": 2.0}, "spread_in_decades": 6.8}, {"celsius": 400, "log10_per_second": {"r²SCAN+rVV10": 9.0, "HSE06-D3(BJ)": 5.3, "rev-vdW-DF2": 9.4, "RPBE": 8.5, "ωB97M-V": 3.6}, "spread_in_decades": 5.8}]}, {"of": "Backwards from the path's end over the saddle. The molecule can desorb instead, so this doesn't rank gases by how readily they react.", "rates": [{"celsius": 100, "log10_per_second": {"r²SCAN+rVV10": -43.0, "HSE06-D3(BJ)": -49.5, "rev-vdW-DF2": -39.6, "RPBE": -39.9, "ωB97M-V": -53.1}, "spread_in_decades": 13.5}, {"celsius": 200, "log10_per_second": {"r²SCAN+rVV10": -31.2, "HSE06-D3(BJ)": -36.3, "rev-vdW-DF2": -28.6, "RPBE": null, "ωB97M-V": -39.2}, "spread_in_decades": 10.6}, {"celsius": 300, "log10_per_second": {"r²SCAN+rVV10": -23.5, "HSE06-D3(BJ)": -27.7, "rev-vdW-DF2": -21.3, "RPBE": null, "ωB97M-V": -30.1}, "spread_in_decades": 8.8}, {"celsius": 400, "log10_per_second": {"r²SCAN+rVV10": -18.1, "HSE06-D3(BJ)": -21.7, "rev-vdW-DF2": -16.2, "RPBE": null, "ωB97M-V": -23.7}, "spread_in_decades": 7.5}]}]}, "notes": ["A separate search over sites and conformers found no product of this equation alone that lies more than 0.05 eV below this path's.", "In ωB97M-V the atoms' moments differ much from r²SCAN+rVV10's in the saddle."], "states": {"about": "All of these are r²SCAN+rVV10's, unless a key names another method. An atom's number is its place in the cell, and a bonded neighbour is any atom within about 1.3 times the sum of the covalent radii, which at a saddle can be a mere contact. Energies count from the surface before the step, with any arriving gas far away. An imaginary wavenumber is from DFT's curvature along a direction that the optimiser's model gave, so its size is a lower limit. Stiff vibrations are the harmonic ones above 1300 cm⁻¹, of the atoms around the reacting bonds alone. A slab's gap and edges are those of the whole thin slab at its k-points, surface states and underside included, so they aren't the material's own. Where a molecule has no bound empty level, its LUMO is a state of its box. The dipole is the whole cell's, and is positive where its positive end is on top.", "in_order": [{"state": "the surface before the step", "is": "a minimum", "lengths_Å": {"Al154–C155": 1.97}, "stiff_vibrations_per_cm": [1447, 1455, 2992, 3051, 3080, 3388, 3550], "bonded_neighbours_Å": {"Al154": "O121 1.77, O162 1.80, O114 1.90, O128 2.31, C155 1.97", "C155": "H156 1.09, H158 1.10, H157 1.10, Al154 1.97"}, "bader_charges_e": {"Al154": 2.53, "C155": -0.67}, "gap_eV": {"r²SCAN+rVV10": 4.88, "HSE06-D3(BJ)": 5.53}, "band_edges_from_the_vacuum_eV": {"r²SCAN+rVV10": {"highest_filled": -5.76, "lowest_empty": -0.88}, "HSE06-D3(BJ)": {"highest_filled": -6.45, "lowest_empty": -0.92}}, "dipole_e_Å": 0.45}, {"state": "the arriving gas", "is": "a molecule of H₂O₂", "lengths_Å": {"H172–O171": 1.88, "O170–O171": 1.45, "O170–H172": 0.97}, "stiff_vibrations_per_cm": [1332, 1444, 3758, 3761], "bonded_neighbours_Å": {"O170": "H172 0.97, O171 1.45", "O171": "H173 0.97, O170 1.45", "H172": "O170 0.97"}, "bader_charges_e": {"O170": -0.57, "O171": -0.57, "H172": 0.57}, "homo_lumo_gap_eV": {"r²SCAN+rVV10": 5.92, "HSE06-D3(BJ)": 7.33}}, {"state": "the adsorbed complex", "is": "a minimum off the path, the lowest that was found with the gas whole, which may lie at another site", "energy_eV": -1.02, "lengths_Å": {"H172–O171": 1.9, "O170–O171": 1.46, "O170–H172": 0.99, "H173–O162": 1.69, "O171–H139": 1.76}, "bonded_neighbours_Å": {"H139": "O118 0.98", "O162": "C160 1.42, Al154 1.83", "O170": "H172 0.99, O171 1.46", "O171": "H173 1.00, O170 1.46", "H172": "O170 0.99", "H173": "O171 1.00"}, "bader_charges_e": {"H139": 0.62, "O162": -1.36, "O170": -0.63, "O171": -0.66, "H172": 0.61, "H173": 0.62, "sum over the atoms from the gas": -0.06}, "gap_eV": {"r²SCAN+rVV10": 5.0, "HSE06-D3(BJ)": 5.69}, "dipole_e_Å": 0.15}, {"state": "the path's start", "is": "a minimum", "energy_eV": -0.77, "lengths_Å": {"Al154–O170": 2.19, "C155–O170": 2.73, "H172–O171": 1.91, "Al154–C155": 2.01, "O170–O171": 1.46, "O170–H172": 0.97}}, {"state": "the saddle", "is": "a saddle", "energy_eV": -0.49, "lengths_Å": {"Al154–O170": 1.92, "C155–O170": 2.32, "H172–O171": 2.03, "Al154–C155": 2.15, "O170–O171": 1.77, "O170–H172": 0.96}, "angles_deg": {"C155–Al154–O170": 70, "O171–O170–Al154": 126, "H172–O170–Al154": 112, "Al154–C155–O170": 51, "O171–O170–C155": 171, "H172–O170–C155": 80, "O170–O171–H172": 28, "O170–H172–O171": 61}, "imaginary_wavenumber_per_cm": 265, "bonded_neighbours_Å": {"Al154": "O121 1.79, O162 1.81, O170 1.92, O114 1.92, O128 2.10, C155 2.15", "C155": "H157 1.09, H156 1.09, H158 1.10, Al154 2.15", "O170": "H172 0.96, Al154 1.92", "O171": "H173 0.97", "H172": "O170 0.96"}, "bader_charges_e": {"Al154": 2.58, "C155": -0.41, "O170": -0.85, "O171": -0.78, "H172": 0.61}, "gap_eV": {"r²SCAN+rVV10": 2.36, "HSE06-D3(BJ)": 3.19}, "dipole_e_Å": 0.5}, {"state": "the path's end", "is": "a minimum", "energy_eV": -4.72, "lengths_Å": {"Al154–O170": 1.74, "C155–O170": 1.4, "H172–O171": 0.98, "Al154–C155": 2.89, "O170–O171": 2.87, "O170–H172": 1.91}, "bonded_neighbours_Å": {"Al154": "O170 1.74, O121 1.77, O162 1.78, O114 1.87, O128 2.23", "C155": "H156 1.09, H157 1.10, H158 1.10, O170 1.40", "O170": "C155 1.40, Al154 1.74", "O171": "H173 0.97, H172 0.98", "H172": "O171 0.98"}, "bader_charges_e": {"Al154": 2.59, "C155": 0.62, "O170": -1.4, "O171": -1.22, "H172": 0.61}, "gap_eV": {"r²SCAN+rVV10": 5.07, "HSE06-D3(BJ)": 5.87}, "dipole_e_Å": 0.26}, {"state": "the surface after the step", "is": "a minimum", "lengths_Å": {"Al154–O170": 1.72, "C155–O170": 1.39, "Al154–C155": 2.88}, "stiff_vibrations_per_cm": [1481, 1492, 1498, 2910, 2955, 3005, 3395, 3532], "bonded_neighbours_Å": {"Al154": "O170 1.72, O121 1.77, O162 1.78, O114 1.89, O128 2.23", "C155": "H156 1.10, H157 1.10, H158 1.10, O170 1.39", "O170": "C155 1.39, Al154 1.72"}, "bader_charges_e": {"Al154": 2.59, "C155": 0.66, "O170": -1.42}, "gap_eV": {"r²SCAN+rVV10": 4.86, "HSE06-D3(BJ)": 5.64}, "band_edges_from_the_vacuum_eV": {"r²SCAN+rVV10": {"highest_filled": -5.81, "lowest_empty": -0.95}, "HSE06-D3(BJ)": {"highest_filled": -6.61, "lowest_empty": -0.97}}, "dipole_e_Å": 0.35}, {"state": "the leaving gas", "is": "a molecule of H₂O", "lengths_Å": {"H172–O171": 0.96}, "stiff_vibrations_per_cm": [1641, 3810, 3912], "bonded_neighbours_Å": {"O171": "H172 0.96, H173 0.96", "H172": "O171 0.96"}, "bader_charges_e": {"O171": -1.13, "H172": 0.57}, "homo_lumo_gap_eV": {"r²SCAN+rVV10": 7.22, "HSE06-D3(BJ)": 7.97}}]}, "structures": {"about": "Positions in Å of the reacting groups and the atoms that hold them, with the vacuum along +z. The slab is periodic in its plane, so two bonded atoms may be printed a cell apart. The minima and saddles are r²SCAN+rVV10's.", "the path's start": "O114 1.58 6.70 12.67; O121 0.67 4.35 12.58; O128 3.11 4.72 12.65; Al154 1.50 5.14 13.95; C155 2.05 3.78 15.32; H156 1.89 4.00 16.38; H157 3.10 3.48 15.22; H158 1.45 2.88 15.12; O162 0.16 6.10 14.74; O170 2.93 6.35 15.08; O171 2.94 7.82 15.07; H172 2.57 6.17 15.96; H173 2.33 8.01 14.33", "the saddle": "O114 1.55 6.72 12.67; O121 0.69 4.36 12.58; O128 3.10 4.73 12.64; Al154 1.51 5.24 13.90; C155 2.18 3.81 15.35; H156 1.85 3.93 16.38; H157 3.21 3.48 15.29; H158 1.51 3.12 14.82; O162 0.04 5.81 14.79; O170 2.85 6.01 15.04; O171 3.32 7.72 15.09; H172 2.56 6.06 15.96; H173 2.63 8.06 14.49", "the path's end": "O114 1.53 6.77 12.71; O121 0.68 4.36 12.60; O128 3.10 4.74 12.60; Al154 1.39 5.34 13.90; C155 3.75 4.77 15.45; H156 4.02 4.85 16.51; H157 4.55 5.25 14.87; H158 3.74 3.70 15.20; O162 -0.09 5.80 14.78; O170 2.51 5.37 15.23; O171 3.42 8.09 15.08; H172 3.01 7.22 15.27; H173 2.81 8.53 14.48"}, "run_times": ["search for the lowest product with the learned potential PET-MAD and D3(BJ), 2 runs (173 to 174 atoms): 775 to 921 s each on 16 vCPUs (AMD EPYC).", "first guesses at the step's saddles with the learned potential PET-MAD and D3(BJ), 2 runs (173 to 174 atoms): 635 to 832 s each on 16 vCPUs (AMD EPYC).", "relaxations with a learned potential, and not DFT, 3 runs (169 to 173 atoms): 50 to 61 s each on one shared H100.", "checks of the proposed structures with the learned potential PET-MAD and D3(BJ), 3 runs (173 to 174 atoms): 67 to 410 s each on 8 vCPUs (AMD EPYC, Intel Xeon).", "r²SCAN+rVV10 relaxation in our DFT code, with the learned potential PET-MAD choosing the steps, 16 runs (154 to 173 atoms): 34 to 142 s each on 16 vCPUs (AMD EPYC, Intel Xeon).", "r²SCAN+rVV10 single point in our DFT code, with a search for lower electronic states, 19 runs (154 to 173 atoms): 43 to 181 s each on 16 vCPUs (AMD EPYC, Intel Xeon, Intel Xeon 6975P-C).", "r²SCAN+rVV10 relaxation of a molecule in our DFT code, with the learned potential PET-MAD choosing the steps, 3 runs (3 to 20 atoms): 18 to 49 s each on 8 vCPUs (AMD EPYC, Intel Xeon).", "r²SCAN+rVV10 single point of a molecule in our DFT code, with a search for lower electronic states, 3 runs (3 to 20 atoms): 17 to 35 s each on 8 vCPUs (AMD EPYC, AMD EPYC 9755).", "search for the step's paths with the learned potential PET-MAD and D3(BJ) (173 atoms): 24,774 s on 16 vCPUs (AMD EPYC).", "searches for saddles and their ends with a learned potential, and not DFT, 3 runs (173 atoms): 66 to 984 s each on one shared H100.", "turning groups about their bonds, with no energies: 5 s on 4 vCPUs (Intel Xeon).", "r²SCAN+rVV10 search for saddles and their ends in our DFT code, with the learned potential PET-MAD choosing the steps (173 atoms): 1,541 s on 16 vCPUs (Intel Xeon).", "rev-vdW-DF2 single point of a molecule in our DFT code, with a search for lower electronic states, 2 runs (3 to 4 atoms): 14 to 15 s each on 8 vCPUs (AMD EPYC, AMD EPYC 9755).", "RPBE single point of a molecule in our DFT code, with a search for lower electronic states, 2 runs (3 to 4 atoms): 8 to 10 s each on 8 vCPUs (AMD EPYC, AMD EPYC 9755).", "HSE06-D3(BJ) single point of a molecule in our DFT code, with a search for lower electronic states, 2 runs (3 to 4 atoms): 14 to 15 s each on 8 vCPUs (AMD EPYC, AMD EPYC 9755).", "ωB97M-V single point of a molecule in our DFT code, with a search for lower electronic states, 2 runs (3 to 4 atoms): 37 to 52 s each on 8 vCPUs (AMD EPYC, AMD EPYC 9755).", "rev-vdW-DF2 single point in our DFT code, with a search for lower electronic states (169 atoms): 49 s on 16 vCPUs (AMD EPYC).", "RPBE single point in our DFT code, with a search for lower electronic states (169 atoms): 32 s on 16 vCPUs (AMD EPYC).", "HSE06-D3(BJ) single point in our DFT code, with a search for lower electronic states (169 atoms): 17 s on one H200.", "ωB97M-V single point in our DFT code, with a search for lower electronic states (169 atoms): 23 s on one H200.", "rev-vdW-DF2 single points on 4 structures in our DFT code, with a search for lower electronic states (173 atoms): 290 s on 16 vCPUs (Intel Xeon).", "RPBE single points on 4 structures in our DFT code, with a search for lower electronic states (173 atoms): 267 s on 16 vCPUs (Intel Xeon).", "HSE06-D3(BJ) single points on 4 structures in our DFT code, with a search for lower electronic states (173 atoms): 60 s on one H100.", "ωB97M-V single points on 4 structures in our DFT code, with a search for lower electronic states (173 atoms): 133 s on one H100.", "r²SCAN+rVV10 force constants by finite differences in our DFT code, 5 runs (169 to 173 atoms): 493 to 2,549 s each on 16 vCPUs (AMD EPYC, AMD EPYC 9755, Intel Xeon).", "r²SCAN+rVV10 force constants by finite differences in our DFT code, 2 runs (3 to 4 atoms): 62 to 126 s each on 8 vCPUs (AMD EPYC, Intel Xeon)."]}